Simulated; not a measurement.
{"formula": "Tl3BSe3", "space_group": "P2_1/m", "property": "point defect", "of": {"defect": "Se vacancy", "site": ["Se", "4f", 0.2456, 0.5822, 0.1669]}, "method": {"name": "DD-RSH-CAM supercell at one k-point, with the atoms held where r²SCAN+rVV10 left them after a search in PBEsol, and corrected for its size", "program": "VASP 6.6.1, with our DFT code for the band gap and the permittivities, our DFT code for the step to the valence-band top, and pydefect 0.10.1 for the correction", "known_error": "Seven anion vacancies' levels were 0.2 eV from measured ones on average. Any check of this hybrid's levels against measurement, here or in the notes, used r²SCAN's step from the supercell's highest filled level to the valence-band top. None was repeated with the hybrid's own step, which is used here. That step is calculated in our DFT code, and is taken to be the same in VASP."}, "notes": ["Charges from +2 to 0 were calculated, in a supercell of 56 atoms whose images lie 12.2 Å apart. There, at one mean-value k-point, away from Γ, VASP relaxed seven defect structures with PBEsol, and then, with r²SCAN+rVV10, the best at each charge that the defect held. A relaxation stops, often at its first step in the second functional, once it is predicted to gain under 4 meV more in the first or 8 meV in the second, and that gain is counted. One that runs out of steps may have up to 50 meV left. The size correction (after Kumagai and Oba) uses a static permittivity of 22 to 32 by axis. Of two sites it is on the one that is lowest at a charge of +2, by 0.03 eV in PBEsol. Its other charges were started only there, and on another site its levels may differ.", "Only the nearest neighbours are listed, so longer bonds may be left out.", "The remaining notes are on the crystal's structure and ground state.", "Without spin–orbit coupling, a narrow gap in r²SCAN+rVV10 of a compound of Sb, Te, Hg or Tl can be too wide as well as too narrow.", "With spin–orbit coupling a gap in r²SCAN+rVV10 is usually too narrow, so it needn't be nearer the real one than the gap without."], "caution": "Some of these results are doubtful; see the notes after them.", "structure": {"cell": {"a": 5.546, "b": 10.098, "c": 6.832, "beta": 97.01}, "sites": [["Tl", "2e", 0.1921, 0.25, 0.0201], ["Tl", "4f", 0.2679, 0.5571, 0.6672], ["B", "2e", 0.6071, 0.25, 0.7389], ["Se", "2e", 0.3106, 0.25, 0.5519], ["Se", "4f", 0.2456, 0.5822, 0.1669]], "relaxed_in": "r²SCAN+rVV10", "starting_structure": "a measured one from the Crystallography Open Database"}, "values": {"host_band_gap_eV": 1.3, "stable_charges": [2, 1, 0], "further_charges_may_be_stable": true, "transition_levels": [{"charges": "+2/+1", "above_valence_band_eV": null, "below_conduction_band_eV": null}, {"charges": "+1/0", "above_valence_band_eV": null, "below_conduction_band_eV": null}]}, "ground_state": {"method": "r²SCAN+rVV10", "program": "our DFT code", "energy_above_hull_meV_per_atom": 0, "magnetic_order": "none"}, "notes_on_the_results": {"notes": ["VASP then ran DD-RSH-CAM on three of the defect's structures and on the perfect cell, with the atoms held. Those are the states that were stable in r²SCAN or might become so, and the hybrid hasn't tested any other charge. The valence-band top is the perfect cell's highest level, moved by DD-RSH-CAM's own step from its k-point to the true top, and the gap of 1.3 eV is DD-RSH-CAM's by our DFT code. These values leave out spin–orbit coupling, which narrows the ground state's gap by 0.14 eV. The step from the perfect cell's highest filled level to the valence-band top is 0.38 eV, by two DD-RSH-CAM runs in our DFT code on r²SCAN+rVV10's structures: the perfect supercell at its one k-point, and the crystal's own cell on a k-mesh. Having only one k-point shifts that level, usually downwards through the exact exchange, and counting the step from it cancels that error. DD-RSH-CAM's share of exact exchange falls from 100% at short range to 11% at long range, which is the inverse of the crystal's electronic permittivity, and is half way between at 0.4 Å.", "A carrier is widely spread in the hybrid. In so small a cell its exchange with itself and the size correction then make its level too deep, so that isn't settled.", "As the Fermi level rises through the gap, the defect's charge goes from +2 to +1, then 0. (+2/+1) isn't settled, and came out 1.07 eV above the valence-band top and 0.23 eV below the conduction-band bottom. (+1/0) isn't settled, and came out 1.13 eV above the valence-band top and 0.17 eV below the conduction-band bottom. No negative state was found to be stable in the gap.", "Counting from the valence-band top, the study from r²SCAN+rVV10's energies, in HSE06's gap of 1.2 eV, has (+2/0) at 0.98 eV. That puts (+2/0) 0.25 eV below HSE06's conduction-band bottom.", "At a charge of +2, its nearest B (at first 1.96 Å away) moves about 0.65 Å outwards. At a charge of +1, with one unpaired electron and 43% of the atoms' spin on one B and one Tl, one B atom nearby moves 1.0 Å away from the site, and then has 2 Se at 1.84 Å. At a charge of 0, one Tl atom nearby moves 1.7 Å towards the site, and then has 1 B at 2.69 Å, 2 Se at 2.90 to 3.26 Å and 2 Tl at 3.51 to 3.56 Å.", "At a charge of +1 a carrier has a wide orbital, which in so small a cell gains up to 0.18 eV too much by exchange with itself, so it may be bound that much less.", "No run was made at a negative charge, since the search stops where PBEsol shows no level of the defect's own for more electrons, so such a state isn't ruled out."]}, "run_times": {"this_property": ["Our DFT code, r²SCAN DFPT permittivity and Born charges with their ground state (14 atoms, 60 k-points, further k-points of its own for the field's response): 1.8 min on 16 vCPUs (AMD EPYC).", "Our DFT code, RPA@r²SCAN dielectric matrix at one q-point with its ground state (14 atoms, 2 k-points, 1,584 empty bands, 150 eV screening cutoff): 37 s on 16 vCPUs (AMD EPYC).", "Our DFT code, DD-RSH-CAM single point (14 atoms, 40 k-points): 2.1 min on 16 vCPUs (AMD EPYC).", "Our DFT code, DD-RSH-CAM's screened stand-in single point with band energies (14 atoms, 40 k-points, bands at 5 k-points): 3.8 min on 16 vCPUs (AMD EPYC).", "Our DFT code, r²SCAN single point (14 atoms, 24 k-points): 13 s on 4 vCPUs (AMD EPYC).", "Our DFT code, r²SCAN single point (14 atoms, 108 k-points): 11 s on 16 vCPUs (AMD EPYC).", "Our DFT code, r²SCAN single point with band energies, 3 runs (14 atoms, 24 k-points): from 10 s (bands at 57 k-points) to 13 s (bands at 78 k-points) on 16 vCPUs (AMD EPYC), summing to 33 s.", "Our DFT code, HSE06 single point with band energies (14 atoms, 40 k-points, bands at 5 k-points): 4.2 min on 16 vCPUs (AMD EPYC).", "Our DFT code, r²SCAN single point with band energies (14 atoms, 72 k-points, bands at 4 k-points): 17 s on 4 vCPUs (AMD EPYC).", "Our DFT code, r²SCAN DFPT Γ-point phonons, permittivity and Born charges with their ground state (14 atoms, 60 k-points, further k-points of its own for the field's response): 2.7 min on 16 vCPUs (AMD EPYC).", "pydefect, finite-size charge corrections, 10 runs: 2 to 4 s each on 4 vCPUs, summing to 27 s.", "Our DFT code, DD-RSH-CAM single point of the perfect supercell for the step to the valence-band top (56 atoms, 1 k-point): 14 s on 16 vCPUs (Intel Xeon).", "Our DFT code, DD-RSH-CAM single point with band edges for the step to the valence-band top (14 atoms, 60 k-points): 23 s on 16 vCPUs (Intel Xeon).", "Its runs, timed or not, include those on the perfect crystal, and the semilocal search for the defect's structures."]}}